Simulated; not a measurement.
{"formula": "CeHf3O8", "space_group": "P1", "property": "band gap's change with temperature", "method": {"name": "the non-adiabatic theory of Allen, Heine and Cardona, with r²SCAN's electrons and harmonic phonons from displaced atoms in a supercell", "program": "VASP 6.6.1, with our DFT code for the Born charges and the electronic permittivity; UPET 0.3.1 for the learned potentials; phonopy 4.13.0 to test the phonons; and our own scripts for the force constants, the longest polar waves and Fröhlich's estimate", "known_error": "In our tests on tetrahedral group IV, III–V and II–VI semiconductors, 12 slopes near 300 K were typically 12% off measurement, mostly too gentle, and 15 zero-point shifts 40% off (most against the values in Miglio et al., arXiv:2011.12765), mostly too large in size, but other crystals may err far more: in LiH the method missed nearly all of the gap's measured fall from 0 to 300 K."}, "notes": ["Each shift, and each change of the cell, is from the static crystal, whose atoms are at rest. A band edge's shift is positive upward in energy. The edges' wave vectors are the ground state's, and a real or warm crystal may order its valleys otherwise. Excitons, spin–orbit coupling and the phonons' anharmonicity are left out.", "The phonons were calculated in one supercell, of 96 atoms and with one wave vector for its electrons, and interpolated to a mesh of 16×16×16, with a correction for longer polar waves.", "A broadening of the levels by 20 meV leaves the polar phonons' part of the slope unsure by about 20%, and usually too steep.", "The interpolation has the atoms' dipoles but not their quadrupoles, which overstates the piezoelectric coupling to sound, and can steepen the gap's fall by a few hundredths of a meV/K.", "r²SCAN puts the empty f bands of Ce too low, so its conduction edge may have more f character than the real one, and shift differently.", "With Hf, spin–orbit coupling can change an edge and its shift.", "Fröhlich's binding, αħω, is what the field of the polar phonons alone would give a carrier at its band edge, and is only for comparison. Its mass is the square of the mean of √m over directions and over the edge's bands, a polar phonon's energy from the edge.", "A band edge's k is in the reciprocal vectors of the cell that is given.", "The remaining notes are on the crystal's structure and ground state.", "The gap in r²SCAN is typically 20 to 30% too narrow, by our tests.", "With spin–orbit coupling a gap in r²SCAN is usually too narrow, so it needn't be nearer the real one than the gap without."], "caution": "Some of these results are doubtful; see the notes after them.", "structure": {"cell": {"a": 5.154, "b": 5.175, "c": 5.311, "alpha": 91.42, "beta": 90.39, "gamma": 91.58}, "sites": [["Ce", "1a", 0, 0, 0], ["Hf", "1a", 0.0246, 0.5139, 0.4563], ["Hf", "1a", 0.4815, 0.5132, 0.9538], ["Hf", "1a", 0.4838, 0.0194, 0.513], ["O", "1a", 0.2192, 0.2694, 0.705], ["O", "1a", 0.244, 0.7559, 0.74], ["O", "1a", 0.2951, 0.7592, 0.2535], ["O", "1a", 0.2996, 0.2706, 0.2233], ["O", "1a", 0.6626, 0.1782, 0.8456], ["O", "1a", 0.7218, 0.6904, 0.6495], ["O", "1a", 0.8116, 0.6293, 0.1434], ["O", "1a", 0.8166, 0.1615, 0.365]], "relaxed_in": "r²SCAN", "starting_structure": "an ordered model of a disordered alloy, made by putting other elements into a structure from the Materials Project or the Crystallography Open Database and relaxing it with the learned potential PET-OMat"}, "values": {"slope_at_300_K_meV_per_K": null, "zero_point_shift_meV": null, "shift_at_300_K_meV": null, "change_from_0_to_300_K_meV": null, "band_gap_at_300_K_in_r²SCAN_eV": null, "by_vibrations_at_a_fixed_lattice": {"slope_at_300_K_meV_per_K": -0.41, "zero_point_shift_meV": -783, "shift_at_300_K_meV": -860}, "valence_edge_at_a_fixed_lattice": {"at": "Γ", "slope_at_300_K_meV_per_K": 0.41, "zero_point_shift_meV": 241, "shift_at_300_K_meV": 310}, "conduction_edge_at_a_fixed_lattice": {"at": "the zone-boundary point k = (0.5, −0.5, 0.5)", "slope_at_300_K_meV_per_K": 0.0, "zero_point_shift_meV": -542, "shift_at_300_K_meV": -550}, "frohlich_coupling": {"hole": 3.7, "electron": null}, "frohlich_binding_meV": {"hole": 252, "electron": null}, "frohlich_mass_m_e": {"hole": 2.9, "electron": null}, "mean_electronic_permittivity": 5.4, "mean_static_permittivity": 26.9, "mean_polar_phonon_meV": 69, "mean_phonon_meV": 43, "rms_displacement_along_one_axis_pm": {"O": {"0 K": 5.4, "300 K": 7.4}, "Ce": {"0 K": 2.9, "300 K": 5.8}, "Hf": {"0 K": 2.7, "300 K": 5.5}}}, "ground_state": {"method": "r²SCAN", "program": "our DFT code", "energy_above_hull_meV_per_atom": 56, "band_gap_eV": 2.2, "band_gap_with_spin_orbit_eV": 2.08, "magnetic_order": "none"}, "notes_on_the_results": {"notes": ["The thermal expansion is left out, since in the learned potential PET-OMat, which relaxes the structure in place of DFT, the crystal's phonons, averaged over its pulls and pushes, have an imaginary mode of 35i cm⁻¹.", "It may be unstable, or turn so under a slight strain, but a potential can also invent such a mode.", "Without the expansion there are no totals, and the values at a fixed lattice aren't those of a real crystal.", "Halving that mesh moves the shifts at 0 and 300 K by 2 and 2 meV, and the slope by 0.01 meV/K.", "Another valley lies close to the conduction edge, and may shift differently.", "The conduction band is flat, or curves towards the gap, in some direction, so its Fröhlich coupling isn't given, and nothing here shows whether an electron would trap itself, which this theory leaves out.", "In VASP's runs for the vibrations, the gap between the wave vectors of the ground state's edges is 2.14 eV before any shift."]}, "run_times": {"this_property": ["Our DFT code, r²SCAN single point (12 atoms, 108 k-points): 32 s on 4 vCPUs (AMD EPYC).", "Our DFT code, r²SCAN DFPT permittivity and Born charges with their ground state (12 atoms, 108 k-points, 144-point k-mesh for the field's response in a reduced basis): 2.2 min on 16 vCPUs (AMD EPYC).", "The learned potential PET-OMat, relaxation, and quasi-harmonic phonons in supercells (12-atom unit cell): 4.0 min on 4 vCPUs (AMD EPYC).", "Our DFT code, r²SCAN single point with band energies, 2 runs (12 atoms, 72 k-points, bands at 15 k-points): 20 to 23 s each on 4 vCPUs (AMD EPYC)."]}}